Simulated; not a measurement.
{"formula": "Ba2MgAs2", "space_group": "P2_1/c", "property": "spin–orbit splittings at the band edges", "method": {"name": "r²SCAN with spin–orbit coupling", "program": "dft", "known_error": "In our tests on 11 semiconductors with no atom heavier than tellurium, r²SCAN's split-off energies were typically 5% under the measured ones (in Carrier and Wei, arXiv:cond-mat/0403409), while its gaps are usually too narrow, and its spin splittings have had only one test against measurement (Sakano et al., arXiv:1205.3005)."}, "notes": ["The bands, and so the gap, were made self-consistent with spin–orbit coupling, with no atom moved.", "The crystal has an inversion, which with time reversal keeps every level twofold, so no band's spins are split.", "Coordinates of k are in the reciprocal axes of the conventional cell.", "The remaining notes are on the crystal's structure and ground state.", "The gap in r²SCAN+rVV10 is typically 20 to 30% too narrow, by our tests."], "structure": {"cell": {"a": 9.72, "b": 8.106, "c": 8.154, "beta": 98.88}, "sites": [["Ba", "4e", 0.0799, 0.2256, 0.029], ["Ba", "4e", 0.33, 0.6469, 0.9457], ["Mg", "4e", 0.3822, 0.0831, 0.8501], ["As", "4e", 0.1364, 0.5621, 0.2472], ["As", "4e", 0.4132, 0.1361, 0.1839]], "relaxed_in": "r²SCAN+rVV10", "starting_structure": "a calculated one from the Alexandria database"}, "values": {"r²SCAN_gap_without_the_coupling_eV": 1.74, "r²SCAN_gap_with_the_coupling_eV": 1.72, "valence_top_at": "near k = (0.08, 0, −0.25)", "conduction_bottom_at": "Γ", "valence_spin_splitting_meV": 0, "valence_spin_splitting_coefficient_α_eV_Å": 0, "conduction_spin_splitting_meV": 0, "conduction_spin_splitting_coefficient_α_eV_Å": 0}, "ground_state": {"method": "r²SCAN+rVV10", "program": "dft", "energy_above_hull_meV_per_atom": 0, "magnetic_order": "none"}, "notes_on_the_results": {"notes": ["Without the coupling, neither edge is a threefold level that lies clear of the other bands, so no split-off energy is given."]}, "run_times": {"this_property": ["r²SCAN single point (20 atoms, 18 k-points): 14 s on 4 vCPUs (AMD EPYC).", "r²SCAN single point (20 atoms, 60 k-points): 12 s on 16 vCPUs (AMD EPYC).", "r²SCAN single point with band energies, 3 runs (20 atoms, 18 k-points): from 16 s (bands at 41 k-points) to 26 s (bands at 69 k-points) on 16 vCPUs (AMD EPYC), summing to 64 s.", "r²SCAN+SOC single point with band energies (20 atoms, 18 k-points, with a search for the band edges over many further k-points): 38 s on 16 vCPUs (AMD EPYC).", "Together these used 31 vCPU-minutes."]}}